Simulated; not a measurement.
{"formula": "BaPaPN4", "space_group": "P2_1/m", "property": "electric field gradients and quadrupole couplings", "method": {"name": "r²SCAN", "program": "dft", "known_error": "In our tests on 74 crystals, 83 quadrupole couplings of various elements lay typically 10% from the measured ones, and within 25% four times in five, though small ones can be far off."}, "notes": ["The gradients are for atoms at rest. Vzz is the tensor's principal value of largest size. A coupling is the size of eQVzz/h, for the isotope's tabulated quadrupole moment Q (Stone, IAEA, INDC(NDS)-0833, 2021). A site's number counts its element's sites in the structure's order. The gradients are calculated with harder PAW data than usual, which can change the gradients at elements other than Pa by about a tenth.", "Spin–orbit coupling is left out, which can move the gradients at and beside Pa. In our tests it moved some heavy elements' by next to nothing, and Bi's in Bi₂Se₃ by over half.", "The remaining notes are on the crystal's structure and ground state.", "Few compounds of Pa have been made, so a missing competing phase is likelier than usual.", "The gap in r²SCAN is typically 20 to 30% too narrow, by our tests."], "caution": "Some of these results are doubtful; see the notes after them.", "values": {"sites": {"Ba": {"Vzz_1e21_V_per_m2": 10.5, "asymmetry": 0.92, "isotope": "137Ba", "quadrupole_coupling_size_MHz": 60.2, "highest_NQR_line_MHz": 34.0}, "Pa": {"Vzz_1e21_V_per_m2": 39.3, "asymmetry": 0.24, "Vzz_axis": "along b"}, "P": {"Vzz_1e21_V_per_m2": -1.41, "asymmetry": 0.53}, "N1": {"Vzz_1e21_V_per_m2": 2.25, "asymmetry": 0.44, "isotope": "14N", "quadrupole_coupling_size_MHz": 1.11, "highest_NQR_line_MHz": 0.957}, "N2": {"Vzz_1e21_V_per_m2": -2.49, "asymmetry": 0.36, "isotope": "14N", "quadrupole_coupling_size_MHz": 1.23, "highest_NQR_line_MHz": 1.03}, "N3": {"Vzz_1e21_V_per_m2": 1.71, "asymmetry": 0.68, "isotope": "14N", "quadrupole_coupling_size_MHz": 0.846, "highest_NQR_line_MHz": 0.779}}}, "structure": {"cell": {"a": 5.521, "b": 5.573, "c": 7.407, "beta": 107.38}, "sites": [["Ba", "2e", 0.2119, 0.25, 0.4257], ["Pa", "2e", 0.266, 0.25, 0.9518], ["P", "2e", 0.7285, 0.25, 0.8306], ["N", "2e", 0.9119, 0.25, 0.6922], ["N", "2e", 0.9228, 0.25, 0.0506], ["N", "4f", 0.4621, 0.5179, 0.1928]], "relaxed_in": "r²SCAN", "starting_structure": "a calculated one from the Alexandria database"}, "ground_state": {"method": "r²SCAN", "program": "dft", "energy_above_hull_meV_per_atom": 70, "magnetic_order": "none"}, "notes_on_the_results": {"notes": ["Where the asymmetry is near 1, Vzz's sign and axis say little."]}, "run_times": {"this_property": ["r²SCAN single point with electric field gradients (14 atoms, 180 k-points, 800 eV cutoff): 72 s on 4 vCPUs (AMD EPYC)."]}}